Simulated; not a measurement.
{"formula": "ZnSn2O5", "space_group": "Cmcm", "property": "point defect", "of": {"defect": "Sb on Sn's site"}, "method": {"name": "HSE06 supercell at one k-point, with the atoms held where r²SCAN left them after a search in PBEsol, and corrected for its size", "program": "VASP 6.6.1, with our DFT code for the band gap and the permittivities, and pydefect 0.10.1 for the correction", "known_error": "Twenty donors' levels were 0.13 eV from measured ones on average, but the eight deeper than 0.1 eV were 0.3 off and the worst 1.2."}, "notes": ["Charges from +1 to −1 were calculated, in a supercell of 80 atoms whose images lie 10.3 Å apart. There, at one mean-value k-point, away from Γ, VASP relaxed eleven defect structures with PBEsol, and then, with r²SCAN, the best at each charge that the defect held. A relaxation stops, often at its first step in the second functional, once it is predicted to gain under 4 meV more in the first or 8 meV in the second, and that gain is counted. One that runs out of steps may have up to 50 meV left. The size correction (after Kumagai and Oba) uses a static permittivity of 9.2 to 15.7 by axis.", "Only the nearest neighbours are listed, so longer bonds may be left out.", "The remaining notes are on the crystal's structure and ground state.", "The gap of an oxide of Zn, Cd, In or tetravalent Sn in r²SCAN is often half the real one."], "caution": "Some of these results are doubtful; see the notes after them.", "values": {"host_band_gap_eV": 2.74, "stable_charges": [1, 0], "transition_levels": [{"charges": "+1/0", "above_valence_band_eV": 2.72, "below_conduction_band_eV": 0.02, "kind": "shallow donor"}]}, "structure": {"cell": {"a": 3.937, "b": 10.326, "c": 10.28}, "sites": [["Zn", "4c", 0, 0.1823, 0.25], ["Sn", "8f", 0, 0.1368, 0.567], ["O", "4c", 0, 0.7752, 0.25], ["O", "8f", 0, 0.0513, 0.1135], ["O", "8f", 0, 0.3076, 0.06]], "relaxed_in": "r²SCAN", "starting_structure": "a calculated one from the Alexandria database"}, "ground_state": {"method": "r²SCAN", "program": "our DFT code", "energy_above_hull_meV_per_atom": 85, "magnetic_order": "none"}, "notes_on_the_results": {"notes": ["VASP then ran HSE06 on two of the defect's structures and on the perfect cell, with the atoms held. Those are the states that were stable in r²SCAN or might become so, and the hybrid hasn't tested any other charge. The valence-band top is the perfect cell's highest level, moved by r²SCAN's step from its k-point to the true top, and the gap of 2.7 eV is HSE06's by our DFT code. These values leave out spin–orbit coupling, which hardly changes the ground state's gap.", "As the Fermi level rises through the gap, the defect's charge goes from +1 to 0. (+1/0) is shallow: no deeper state of its electron was found, and a hydrogen-like model with a calculated band mass of 0.25 free-electron masses binds it by roughly 0.022 eV. No negative state was found to be stable in the gap.", "Counting from the valence-band top, the study from r²SCAN's energies, in the same gap, has (+1/0) shallow, about 0.022 eV from the conduction-band bottom by a hydrogen-like model.", "At a charge of +1, it has 6 O at 1.94 to 2.08 Å, where Sn had 6 O at 2.00 to 2.19 Å.", "In HSE06 some of the charge is in a band at a charge of 0, so that state is left out.", "At a charge of −1 the extra electrons spread widely from each of the search's usual starting structures that settled in PBEsol, whose conduction band lies too low. So four distorted starting structures were relaxed again at a k-point where that band lies 1.15 eV higher. The lowest structure that kept those electrons localised was relaxed in r²SCAN at the usual k-point, and kept them there too.", "These further numbers aren't settled. A state at a charge of 0 isn't counted, since some of the charge is in a band. If it is counted, then by HSE06's own states, at +1 and 0, (+1/0) lies 0.45 eV inside the conduction band. The energy of so spread an electron depends on the cell. At its one k-point, the perfect crystal's lowest empty level lies 0.79 eV above the conduction-band bottom, and the electron gains up to 0.13 eV by exchange with itself.", "A shallow level's depth isn't the hybrid's own, since the model takes its mass and permittivity from the study in r²SCAN. HSE06 often makes so wide a gap too narrow, by a few tenths of an eV or, in the widest, by over 2 eV, so levels may lie further from one edge or both than is given, and one just inside the true gap may be missed."]}, "run_times": {"this_property": ["Our DFT code, r²SCAN single point (16 atoms, 48 k-points): 11 s on 4 vCPUs (Intel Xeon Platinum 8259CL).", "Our DFT code, HSE06 single point with band energies (16 atoms, 81 k-points, bands at 3 k-points): 83 s on 16 vCPUs (Intel Xeon).", "Our DFT code, r²SCAN single point with band energies (16 atoms, 96 k-points, bands at 4 k-points): 12 s on 4 vCPUs (Intel Xeon 6975P-C).", "Our DFT code, r²SCAN DFPT Γ-point phonons, permittivity and Born charges with their ground state (16 atoms, 80 k-points, further k-points of its own for the field's response): 6.0 min on 4 vCPUs (Intel Xeon Platinum 8488C).", "pydefect, finite-size charge corrections, 15 runs: 2 to 5 s each on 4 vCPUs (AMD EPYC), summing to 48 s.", "Its runs, timed or not, include those on the perfect crystal, and the semilocal search for the defect's structures."]}}